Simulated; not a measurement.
{"formula": "HfZr2N4", "space_group": "Cmcm", "property": "Seebeck coefficient against doping and temperature", "of": {"carriers": "electrons"}, "method": {"name": "Boltzmann equation at a constant relaxation time, on HSE06's bands with spin–orbit coupling, as our own script fitted them to its levels and r²SCAN's", "program": "The DFT code and BoltzTraP2 26.3.1", "known_error": "In our tests on 16 doped crystals with gaps under 1 eV in r²SCAN, it missed 66 measured coefficients by 20 μV/K in the median, and nine in ten by under 70. Our checks add no k-points between the lines that a note describes, so a value can occasionally be off by several times what they show, above all where many bands cross near an edge, as in a supercell."}, "notes": ["Each mass is that of one parabolic band with as many electrons and the same conductivity or Seebeck coefficient. Those are of the electrons alone, and count the undoped crystal's own among them.", "The values without an axis are for grains of all orientations side by side.", "While one sign of carrier conducts, the coefficient depends on how the relaxation time changes with energy, and not on its length. The second set of values has scattering in proportion to the density of states, which in doped crystals missed measurements by more, nearly always falling short, and sometimes had the wrong sign.", "The highest power factor is sought among the dopings of 10¹⁷ to 10²¹ per cm³ that give the coefficient the carriers' own sign, and leave the Fermi level within 0.5 eV of the gap.", "Doping only moves the Fermi level in the static crystal's bands, which is crude at 10²¹ per cm³. Phonon drag and polarons are left out, and whether the crystal can be so doped or so heated isn't calculated."], "caution": "Some of these results are doubtful; see the notes after them.", "structure": {"cell": {"a": 3.112, "b": 10.432, "c": 10.482}, "sites": [["Hf", "4c", 0, 0.1163, 0.25], ["Zr", "8f", 0, 0.3686, 0.0742], ["N", "4a", 0, 0, 0], ["N", "4c", 0, 0.4769, 0.25], ["N", "8f", 0, 0.271, 0.6224]], "relaxed_in": "r²SCAN", "starting_structure": "a calculated one from the Alexandria database"}, "values": {"net_doping_per_cm3": [1e+18, 1e+19, 1e+20, 1e+21], "seebeck_coefficient_microvolt_per_K": {"300 K": [-452, -259, -98, -22], "600 K": [-539, -347, -163, -43], "900 K": [-264, -385, -208, -64]}, "seebeck_coefficient_with_scattering_by_density_of_states_microvolt_per_K": {"300 K": [-395, -205, -71, -12], "600 K": [-493, -301, -129, -25], "900 K": [-368, -349, -171, -37]}, "seebeck_coefficient_by_axis_microvolt_per_K": {"a": {"300 K": [-460, -267, -104, -22], "600 K": [-550, -354, -168, -45], "900 K": [-468, -400, -212, -67]}, "b": {"300 K": [-435, -242, -88, -24], "600 K": [-529, -336, -159, -46], "900 K": [-350, -386, -209, -66]}, "c": {"300 K": [-453, -260, -96, -19], "600 K": [-526, -343, -157, -37], "900 K": [39, -351, -198, -54]}}, "conductivity_over_relaxation_time_1e18_per_ohm_m_s": {"300 K": [0.06, 0.59, 5.2, 41], "600 K": [0.053, 0.52, 4.9, 41], "900 K": [0.12, 0.5, 4.7, 41]}, "conductivity_over_relaxation_time_by_axis_1e18_per_ohm_m_s": {"a": {"300 K": [0.087, 0.86, 8.2, 69], "600 K": [0.082, 0.82, 7.9, 69], "900 K": [0.16, 0.8, 7.7, 69]}, "b": {"300 K": [0.047, 0.45, 3.4, 30], "600 K": [0.037, 0.36, 3.2, 29], "900 K": [0.075, 0.34, 3.1, 29]}, "c": {"300 K": [0.045, 0.44, 3.9, 25], "600 K": [0.04, 0.39, 3.6, 24], "900 K": [0.13, 0.37, 3.3, 24]}}, "undoped_seebeck_coefficient_microvolt_per_K": {"600 K": -166, "900 K": -112}, "undoped_seebeck_coefficient_with_scattering_by_density_of_states_microvolt_per_K": {"600 K": -384, "900 K": -291}, "undoped_seebeck_coefficient_by_axis_microvolt_per_K": {"a": {"600 K": -609, "900 K": -427}, "b": {"600 K": -346, "900 K": -235}, "c": {"600 K": 278, "900 K": 221}}, "undoped_conductivity_over_relaxation_time_1e18_per_ohm_m_s": {"600 K": 0.0058, "900 K": 0.11}, "undoped_conductivity_over_relaxation_time_by_axis_1e18_per_ohm_m_s": {"a": {"600 K": 0.0063, "900 K": 0.12}, "b": {"600 K": 0.0034, "900 K": 0.061}, "c": {"600 K": 0.0077, "900 K": 0.14}}, "undoped_carriers_of_each_sign_per_cm3": {"600 K": 6.9e+16, "900 K": 1.3e+18}, "fermi_level_above_the_conduction_band_bottom_eV": {"300 K": [-0.07, -0.01, 0.09, 0.45], "600 K": [-0.2, -0.08, 0.07, 0.45], "900 K": [-0.3, -0.17, 0.03, 0.44]}, "conductivity_mass_in_electron_masses": {"300 K": [0.47, 0.48, 0.55, 0.69], "600 K": [0.54, 0.54, 0.57, 0.69], "900 K": [0.57, 0.58, 0.6, 0.69]}, "seebeck_mass_in_electron_masses": {"300 K": [0.72, 0.73, 0.76, 0.72], "600 K": [0.74, 0.74, 0.75, 0.73], "900 K": [0.74, 0.74, 0.74, 0.73]}, "highest_power_factor_over_relaxation_time_1e10_W_per_m_K2_s": {"300 K": 5.4, "600 K": 13, "900 K": 22}, "doping_at_that_power_factor_per_cm3": {"300 K": 5e+19, "600 K": 1e+20, "900 K": 2e+20}, "seebeck_coefficient_at_that_power_factor_microvolt_per_K": {"300 K": -140, "600 K": -150, "900 K": -148}, "gap_of_these_bands_eV": 0.71}, "ground_state": {"method": "r²SCAN", "program": "dft", "energy_above_hull_meV_per_atom": 59, "magnetic_order": "none"}, "notes_on_the_results": {"notes": ["The bands are r²SCAN's, corrected by a fit to HSE06's own levels at 41 k-points. Near the edges the fit misses a point that is left out of it by about 3 meV, on average.", "The bands have a gap of 0.71 eV. HSE06 was made self-consistent on a thin k-mesh, which can widen a narrow gap by about 0.05 eV.", "Within 0.3 eV of their bottom, the conduction bands have minima at a point near k = (0, 0.72, 0) (2 valleys). Here k is in the reciprocal axes of the conventional cell. Valleys with a barrier of under 15 meV between them count as one. Where two bands cross, the interpolation can make the crossing look like a valley.", "The sums count the calculated bands' states within 1.2 eV of the band edges, with BoltzTraP2's limit on the Fermi function's argument (fd._FD_XMAX) set to 60. For the second set, our script finds the mean squared velocity at each energy in bins of 0.005 meV, on up to eight randomly shifted k-meshes.", "BoltzTraP2 interpolated the bands from 773 k-points that symmetry leaves distinct, and misses further points near the edges by about 1 meV. The crystal's lattice planes lie up to 10.5 Å apart, so each k-point near a band edge was put on a line of 12 across the zone, at right angles to those planes. As a check, the sums were repeated with lines of half as many, and with a Fourier series that is smoother from one line to the next, each time with other random shifts. That changes the given tables of Seebeck coefficients and conductivities by 3% or less, with a coefficient's size taken as at least 86 μV/K and at most 500.", "The undoped crystal's own electrons and holes change the coefficient by 10 μV/K or more up to 10¹⁹ per cm³ at 900 K, and the second set's often at heavier doping and lower temperature too. Those values hang on the gap, and on giving electrons and holes the same relaxation time.", "The undoped values hang on the gap, and the coefficient above all on the assumption that electrons and holes have the same relaxation time. At 600 K they hold only for a perfect crystal, since a real one's defects can outnumber so few carriers. At 300 K so few carriers cross the gap that they aren't given.", "The remaining notes are on the crystal's structure and ground state.", "In r²SCAN, a gap as narrow as this crystal's is often half the real one, or less."]}, "run_times": {"this_property": ["r²SCAN+SOC single point with band energies, 13 runs (14 atoms, 108 k-points): from 9 s (bands at 4 k-points) to 1.7 min (bands at 90 k-points) on 16 vCPUs, summing to 6.1 min.", "Gaussian-process model of a hybrid's correction to the bands, 3 runs: 1 s each on 4 vCPUs (Intel Xeon), summing to 3 s.", "HSE06+SOC single point with band energies, 2 runs (14 atoms, 24 k-points, light settings): 87 s (bands at 18 k-points) and 1.7 min (bands at 12 k-points) on 16 vCPUs (AMD EPYC).", "BoltzTraP2, band interpolation and Boltzmann transport, 3 runs (14 atoms, 8 bands): from 13 s to 17 s (both of those: 773 irreducible k-points) on 4 vCPUs (AMD EPYC), summing to 47 s.", "BoltzTraP2, band interpolation and search for valleys (14 atoms, 8 bands, 326 irreducible k-points): 4 s on 4 vCPUs (AMD EPYC).", "Together these used 2.5 vCPU-hours."]}}